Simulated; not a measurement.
{"formula": "Sr6YCr(BO3)6", "space_group": "R-3", "property": "band gap and magnetic moments under pressure", "method": {"name": "r²SCAN+U (U = 1 eV on Cr), from cells of slightly less and more volume with the shape and atoms relaxed, at 0 K", "program": "dft", "known_error": "In our tests of r²SCAN on nine mostly stiff crystals without moments, the gap's dE/d ln V was on average 1.0 eV from the measured one and its dE/dP 7 meV per GPa, though a soft crystal's error per GPa can be many times that, and those tests say nothing of a magnet's slopes."}, "notes": ["The remaining notes are on the crystal's structure and ground state.", "In our tests on oxides, the gap in r²SCAN with a U missed measured ones by 0.5 eV on average, and was about as often too wide as too narrow.", "r²SCAN+U can choose the wrong magnetic order, or give one to a crystal that really has none."], "caution": "The crystal's structure or ground state is in some doubt; see the notes after the results.", "values": {"gap_slope_with_pressure_meV_per_GPa": 17.2, "gap_slope_with_log_volume_eV": -1.53, "least_direct_gap_slope_with_log_volume_eV": -1.39, "log_moment_slope_with_log_volume": 0.07, "hydrostatic_bulk_modulus_GPa": 89.0}, "structure": {"cell": {"a": 12.194, "c": 9.141}, "sites": [["Sr", "18f", 0.0426, 0.4716, 0.3049], ["Y", "3a", 0, 0, 0], ["Cr", "3b", 0, 0, 0.5], ["B", "18f", 0.057, 0.1923, 0.2414], ["O", "18f", 0.0071, 0.2632, 0.1908], ["O", "18f", 0.0326, 0.8715, 0.1509], ["O", "18f", 0.0432, 0.157, 0.3874]], "relaxed_in": "r²SCAN+U (U = 1 eV on Cr)", "starting_structure": "a calculated one from the Materials Cloud three-dimensional crystals database, as copied in the data set Massive Atomic Diversity"}, "ground_state": {"method": "r²SCAN+U", "program": "dft", "energy_above_hull_meV_per_atom": 0, "band_gap_eV": 3.83, "magnetic_order": "ferromagnetic", "kind_of_order_is_decided_in_this_method": false}, "notes_on_the_results": {"notes": ["With 2% less and more volume (steps of 0.02 in ln V), and the shape and atoms relaxed, in the same magnetic order, the pressure changes by +1.88 and −1.68 GPa, which is a bulk modulus of 89.0 GPa. Each 1% of volume changes a by 0.40% and c by 0.19%.", "The r²SCAN+U gap changes by +29 meV when squeezed and by −32 meV when stretched, so dE/d ln V is −1.53 eV and dE/dP is 17.2 meV per GPa.", "The least direct gap changes by +25 meV when squeezed and by −31 meV when stretched, so its dE/d ln V is −1.39 eV and its dE/dP is 15.6 meV per GPa.", "The integral of the spin density's size, which is 0.10 μB per atom, changes by −0.13% when squeezed and by +0.13% when stretched, so d ln m/d ln V is 0.07. The net moment doesn't change.", "The remaining notes are on the crystal's structure and ground state.", "The magnetic order is undecided, since the lowest states are too close to rank with confidence. The spins lie 7.7 Å or more apart and hardly couple, so they would be paramagnetic at all but the lowest temperatures."]}, "run_times": {"this_property": ["r²SCAN+U relaxation in a fixed cell, 5 runs (32 atoms, 100 k-points, spin-polarised): from 24 s (3 steps) to 53 s (6 steps) on 16 vCPUs (AMD EPYC), summing to 3.2 min.", "r²SCAN+U single point with band energies, 3 runs (32 atoms, 100 k-points, spin-polarised): from 18 s (bands at 16 k-points) to 22 s (bands at 30 k-points) on 16 vCPUs (AMD EPYC), summing to 62 s.", "Together these used 68 vCPU-minutes."]}}